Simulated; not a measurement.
{"formula": "Sr3GeO5", "space_group": "P4/ncc", "property": "point defect", "of": {"defect": "O vacancy", "site": ["O", "4c", 0.25, 0.25, 0.2079]}, "method": {"name": "HSE06 supercell at one k-point, with the atoms held where r²SCAN left them after a search in PBEsol, and corrected for its size", "program": "VASP 6.6.1, with our DFT code for the band gap and the permittivities, and pydefect 0.10.1 for the correction", "known_error": "Seven anion vacancies' levels were 0.5 eV from measured ones on average."}, "notes": ["The remaining notes are on the crystal's structure and ground state.", "The gap in r²SCAN is typically 20 to 30% too narrow, by our tests."], "caution": "Some of these results are doubtful; see the notes after them.", "structure": {"origin_choice": 2, "cell": {"a": 7.073, "c": 11.117}, "sites": [["Sr", "4c", 0.25, 0.25, -0.0114], ["Sr", "8f", 0.0559, 0.9441, 0.25], ["Ge", "4b", 0.75, 0.25, 0], ["O", "4c", 0.25, 0.25, 0.2079], ["O", "16g", 0.163, 0.5755, 0.4023]], "relaxed_in": "r²SCAN", "starting_structure": "a calculated one from the Materials Project"}, "values": {"host_band_gap_eV": 4.62, "stable_charges": [2, 1, 0], "further_charges_may_be_stable": true, "transition_levels": [{"charges": "+2/+1", "above_valence_band_eV": 2.89, "below_conduction_band_eV": 1.73}, {"charges": "+1/0", "above_valence_band_eV": 4.01, "below_conduction_band_eV": 0.62}]}, "ground_state": {"method": "r²SCAN", "program": "our DFT code", "energy_above_hull_meV_per_atom": 6, "magnetic_order": "none"}, "notes_on_the_results": {"notes": ["Charges from +2 to 0 were calculated, in a supercell of 72 atoms whose images lie 10.0 Å apart. There, at one mean-value k-point, away from Γ, VASP relaxed seven defect structures with PBEsol, and then, with r²SCAN, the best at each charge that the defect held. A relaxation stops, often at its first step in the second functional, once it is predicted to gain under 4 meV more in the first or 8 meV in the second, and that gain is counted. One that runs out of steps may have up to 50 meV left. The size correction (after Kumagai and Oba) uses a static permittivity of 11.0 to 14.0 by axis. Of two sites it is on the one that is lowest at a charge of +2, by 2.63 eV in PBEsol. Its other charges were started only there, and on another site its levels may differ.", "VASP then ran HSE06 on three of the defect's structures and on the perfect cell, with the atoms held. Those are the states that were stable in r²SCAN or might become so, and the hybrid hasn't tested any other charge. The valence-band top is the perfect cell's highest level, moved by r²SCAN's step from its k-point to the true top, and the gap of 4.6 eV is HSE06's by our DFT code.", "As the Fermi level rises through the gap, the defect's charge goes from +2 to +1, then 0. (+2/+1) lies 2.89 eV above the valence-band top and 1.73 eV below the conduction-band bottom. (+1/0) lies 4.01 eV above the valence-band top and 0.62 eV below the conduction-band bottom. No negative state was found to be stable in the gap.", "Counting from the valence-band top, the study from r²SCAN's energies, in the same gap, has (+2/+1) at 2.91 eV; (+1/0) at 4.09 eV.", "At a charge of +2, its 5 nearest Sr (at first 2.44 to 2.60 Å away) move about 0.3 Å outwards. At a charge of +1, with one unpaired electron and 57% of the atoms' spin on five Sr, its 5 nearest Sr (at first 2.44 to 2.60 Å away) move about 0.2 Å outwards. At a charge of 0, its 5 nearest Sr (at first 2.44 to 2.60 Å away) move about 0.15 Å outwards.", "No run was made at a negative charge, since the search stops where PBEsol shows no level of the defect's own for more electrons, so such a state isn't ruled out.", "HSE06 often makes so wide a gap too narrow, by a few tenths of an eV or, in the widest, by over 2 eV, so levels may lie further from one edge or both than is given, and one just inside the true gap may be missed.", "The remaining notes are on the crystal's structure and ground state.", "The crystal's relaxation moved far from the starting structure."]}, "run_times": {"this_property": ["Our DFT code, r²SCAN single point (36 atoms, 16 k-points): 11 s on 4 vCPUs (AMD EPYC).", "Our DFT code, HSE06 single point with band energies (36 atoms, 18 k-points, bands at 1 k-point): 2.1 min on 16 vCPUs (AMD EPYC).", "Our DFT code, r²SCAN single point with band energies (36 atoms, 32 k-points, bands at 4 k-points): 17 s on 4 vCPUs (AMD EPYC).", "Our DFT code, r²SCAN DFPT Γ-point phonons, permittivity and Born charges with their ground state (36 atoms, 16 k-points, further k-points of its own for the field's response): 82 s on 16 vCPUs (AMD EPYC).", "pydefect, finite-size charge corrections, 9 runs: 2 to 3 s each on 4 vCPUs, summing to 21 s.", "Its runs, timed or not, include those on the perfect crystal, and the semilocal search for the defect's structures."]}}